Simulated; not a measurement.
{"property": "adsorption energy", "adsorbate": "SiHMe3", "adsorbate_name": "trimethylsilane", "adsorbate_formula": "C3H10Si", "surface": "a free monolayer of MoS₂", "series": ["Adsorption of trimethylsilyl compounds, Me3SiX, on a free monolayer of MoS₂, changing the group X", "Adsorption of the methylsilanes on a free monolayer of MoS₂, changing the number of methyl groups", "Adsorption of SiHMe3 on layered materials, changing the material"], "definition": "The energy of the slab with one adsorbate, less those of the relaxed clean slab and the free adsorbate, so that a negative one means binding. It has no zero-point, thermal or spin–orbit term.", "method": "Plane-wave PAW DFT, with a dipole correction and Gaussian smearing of 0.01 eV, extrapolated to none. r²SCAN+rVV10 relaxed the slabs at a cutoff of 570 eV with a shifted 2×2 mesh. rev-vdW-DF2, RPBE-D3, HSE06-D3 and ωB97M-V are self-consistent single points on those structures, at 510 eV (570 for ωB97M-V). D3 is the dftd3 library's, with zero damping for RPBE and Becke–Johnson damping for HSE06. The free adsorbate is in a box, at Γ, relaxed from a conformer that the learned potential OrbMol chose. The DFT code's cutoffs are the middle of a smooth edge, and its single points have its search for lower electronic states. The slab's runs have no spin, and that with the adsorbate was tested for a magnetic state.", "slab": "The sheet has the bulk crystal's lattice, and one atom is held so that it can't drift. Its cell has 32 S and 16 Mo, and one adsorbate on one side, which is 0.72 per nm².", "search": "The learned potential PET-MAD with D3 and another learned potential proposed poses from 240 starts and 48 further moves. DFT took a few steps in 10 trials, and went on to relax 4. The search was for the whole molecule, and didn't look for its reactions, whose products may lie much lower. Starts were put in contact, so a barrier may lie between the gas and a structure here.", "known_errors": "Against 9 measured energies of hydrocarbons, N₂ and CO on graphite or graphene, r²SCAN+rVV10 passed our check. It missed them by 0.01 eV on average (3% of their mean), and changes between like cases by 0.02 eV (7%). The other methods' errors in the energies were 6% in rev-vdW-DF2 and 6% in RPBE-D3. None of those adsorbates had Si, so this case counts as unchecked. In 76 adsorptions of molecules on silicon and, less often, its oxide and nitride, mostly weak ones, the mean differences from our values corrected to CCSD(T) were 8% (0.05 eV) for r²SCAN+rVV10, 10% for rev-vdW-DF2, 12% for ωB97M-V, 15% for RPBE-D3 and 17% for HSE06-D3. In 70 random cases, two searches that were at least as thorough as this one differed by over 0.05 eV in five (by up to 1.2 eV, or about 50%), and in a sixth only one of them found a minimum with the molecule whole. So a lower structure is missed in a few per cent or more. In 25 cases, 1.3 to 2 times the area moved the energy by 0.02 eV on average (1%), and 0.19 at most. In 27 cases on nine crystalline faces, a slab half as thick again moved it by 0.01 eV on average (1%) and 0.08 at most, but on rutile TiO₂(110) the thickness moved it by up to 0.3 eV (12%).", "adsorption_energy_eV": {"r²SCAN+rVV10": -0.32, "rev-vdW-DF2": -0.33, "RPBE-D3": -0.41, "HSE06-D3": -0.51, "ωB97M-V": -0.4}, "agreement": "The 5 functionals agree on the sign. They span 0.19 eV, or 59% of r²SCAN+rVV10's value.", "in_r²SCAN+rVV10": {"geometry": {"about": "A bond here is a distance within 0.4 Å of the sum of two covalent radii, or 0.3 Å with H.", "binding": "No atom of it is within bonding distance of the surface, and it has no ordinary hydrogen bond.", "pair_that_comes_nearest_to_a_bond_ang": {"adsorbate H to surface S": 2.97}, "height_of_its_lowest_C_over_the_outermost_S_ang": 3.49, "largest_move_in_the_slab_but_for_H_ang": {"S": 0.0}, "shortest_distance_to_its_periodic_images_ang": 7.82}, "parts_of_the_energy_eV": {"straining_the_slab": 0.0, "straining_the_adsorbate": 0.0, "joining_the_two_in_those_shapes": -0.32}, "rVV10's_term_within_the_whole_eV": -0.26, "bader_charges_e": {"net_on_the_adsorbate's_atoms": 0.0}, "dipole_of_the_free_adsorbate_debye": 0.62, "shift_of_the_vacuum_level_on_adsorption_eV": 0.12, "structure": {"about": "In Å, from the slab's nearest atom, with z along the outward normal.", "cell_ang": [[12.693, 0.0, 0.0], [-6.346, 10.992, 0.0], [0.0, 0.0, 24.0]], "adsorbate": ["Si 1.61 -1.01 4.13", "H 1.61 -1.07 5.62", "C 0.03 -1.78 3.49", "H -0.06 -2.82 3.80", "H 0.01 -1.75 2.40", "H -0.85 -1.24 3.85", "C 3.10 -1.95 3.50", "H 3.05 -3.01 3.75", "H 4.03 -1.56 3.92", "H 3.17 -1.87 2.41", "C 1.71 0.78 3.59", "H 2.63 1.26 3.94", "H 1.69 0.85 2.50", "H 0.87 1.36 3.98"], "nearest_atoms_of_the_slab": ["S 0.00 0.00 0.00", "S 1.59 -2.75 0.00", "S 4.76 -2.75 0.00", "S 3.18 0.00 0.00", "S -1.59 -2.75 0.00", "S 1.59 2.75 0.00", "Mo 0.00 -1.83 -1.55", "Mo 3.18 -1.83 -1.55", "Mo 1.59 0.91 -1.55", "S -3.17 0.00 0.00"]}}, "orbital_levels_from_the_vacuum_eV": {"about": "A thin slab's edges differ from a thick crystal's, and may be those of either face. An empty level within 1.2 eV of the vacuum is left out.", "r²SCAN+rVV10": {"clean_slab_over_the_whole_zone": {"highest_filled": -6.16, "lowest_empty": -4.4}, "free_adsorbate": {"highest_filled": -7.49}, "clean_slab_on_the_mesh": {"highest_filled": -6.19, "lowest_empty": -4.34}, "with_the_adsorbate_on_the_mesh": {"highest_filled": -6.29, "lowest_empty": -4.45, "shares_of_those_on_the_adsorbate": [0.01, 0.0]}}, "HSE06": {"clean_slab_over_the_whole_zone": {"highest_filled": -6.38, "lowest_empty": -4.23}, "free_adsorbate": {"highest_filled": -8.15}, "clean_slab_on_the_mesh": {"highest_filled": -6.44, "lowest_empty": -4.16}, "with_the_adsorbate_on_the_mesh": {"highest_filled": -6.57, "lowest_empty": -4.29, "shares_of_those_on_the_adsorbate": [0.0, 0.0]}}}, "runs_below": "They are those on the slab with its adsorbate, and any that ran out of memory. The references' had like inputs, and are left out with their warnings. The first steps were stopped after six on purpose, which the DFT code can call a failure.", "run_times": ["relaxations with a learned potential, and not DFT (62 atoms): 10 s on one shared H100.", "search for poses with the learned potential PET-MAD-S 1.6.0 and D3 (62 atoms): 346 s on 16 vCPUs (Intel Xeon).", "r²SCAN+rVV10 first steps from several poses in the DFT code, 3 runs (62 atoms): 332 to 680 s each on 8 vCPUs (AMD EPYC, Intel Xeon).", "r²SCAN+rVV10 relaxation, 4 runs (62 atoms): 60 to 109 s each on 8 vCPUs (AMD EPYC).", "r²SCAN+rVV10 single point, 2 runs (62 atoms): 644 to 761 s each on 8 vCPUs (AMD EPYC).", "rev-vdW-DF2 and RPBE single points (62 atoms): 62 s on 8 vCPUs (AMD EPYC).", "HSE06 single point (62 atoms): 17 s on one H200.", "ωB97M-V single point (62 atoms): 43 s on one H100."]}